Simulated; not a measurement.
{"material": "Sc₂Pt on 4H-SiC(0001)", "family": "contacts to silicon carbide", "design": {"semiconductor": "4H-SiC", "face": "(0001)", "contact": "Sc2Pt"}, "name": "Sc₂Pt on 4H-SiC(0001)", "semiconductor": "4H-SiC", "semiconductor_face": "(0001)", "contact": "Sc2Pt", "contact_structure": "relaxed from COD 2106085", "contact_space_group": "Pnma", "spin": "none, so any magnetic order is left out", "terminating_element": null, "segregated_element": null, "method": "Periodic cells of alternating semiconductor and contact, each with two interfaces and its own orientation of the contact, which takes the strain. The learned potential PET-MAD chose each cell's endings and arrangement. Our DFT code then relaxed all but the semiconductor's middle in r²SCAN (PAW, 480 eV). A barrier joins r²SCAN's Fermi level to the bulk's HSE06 band edges through the electrostatic potential in that middle, with spin–orbit coupling in the valence edge. It is the named face's, and the interface energy is the mean of that face's and the opposite one's. The interface energy is against the bulk semiconductor and the strained contact, whose strain energy is the learned potential's, at the chemical potentials given, which are in the middle of any range that is left free, and against the pure element for any added atoms. That with no reservoir has each cell at the potentials that favour it least, of those that the two crystals allow. A relaxation has settled once its forces are under 0.12 eV/Å and the next step promises under 0.03 eV, or once they are under 0.35 eV/Å and two steps have gained under 0.03 eV.", "check_against_measurements": {"summary": "This method failed its comparison with measurements on such contacts. Against 8 published barriers of cleanly laid or reacted contacts on bare 6H-SiC, it was 0.39 eV off (root mean square), and 0.18 eV too high on average. Seven more, on oxygen-covered 3C-SiC, were 0.71 eV too low. Over all 15, the difference between two contacts was 0.51 eV off, which is worse than the 0.41 eV of predicting none, and had the right sign in only 12 of 23 pairs that differ by 0.2 eV or more. Most compounds, and interface energies, are unchecked. The calculated gaps are 0.11 to 0.14 eV under the measured ones in Hara's thesis (Kyoto University). So these values are this method's, and aren't known to be a real contact's.", "properties": {}}, "notes": ["with one cell, the barrier is that of the arrangement found, and another search could give a different one", "on this polar face the barrier is rough, as the potential's slope in the semiconductor's middle is followed in a straight line to the face", "every interface is clean and at 0 K; the search lets the outer 3 to 4 Å of each crystal mix, which for a reactive metal can take up most or all of the contact, as that may be only 11 Å thick", "the search is short and can miss the lowest arrangement, and the barriers have no image lowering or band bending", "the k-mesh is shifted to leave out the zone's centre, so states at a band's very edge aren't sampled; a negative barrier means that the Fermi level lies in the band, and its size is rough", "VASP supplied the band edges' small steps from the k-mesh to the true extrema, and the spin–orbit shift", "the search could add or remove outer atoms, so the element that meets the contact needn't be the one that usually ends this face"], "electron_barrier_eV": 1.07, "hole_barrier_eV": 2.07, "hse06_band_gap_eV": 3.14, "interface_energy_J_per_m2": 1.13, "interface_energy_with_no_reservoir_J_per_m2": 1.13, "values_are": "means over the cells", "cells_without_a_result": 0, "barrier_standard_error_eV": 0.27, "barrier_standard_error_is": "from the 0.27 eV by which such a contact's cells usually scatter", "chemical_potentials_against_the_elements_eV": {"Si": -0.36, "C": -0.36, "Sc": -0.81, "Pt": -1.61}, "cells": [{"contact_face": "(100)", "contact_strains_percent": [2.6, -2.8], "area_angstrom2": 73.7, "formula": "C82Pt15Sc30Si82", "electron_barrier_eV": 1.07, "hole_barrier_eV": 2.07, "interface_energy_J_per_m2": 1.13, "rough_electron_barrier_at_the_opposite_face_eV": 1.26, "k_mesh": [4, 4, 1], "largest_force_eV_per_angstrom": 0.072, "relaxation_settled": true, "thickest_mixed_layer_angstrom": 0.3, "contact_atoms": 45, "contact_atoms_over_3.6_angstrom_from_the_semiconductors": 27, "structure_from_the_learned_potential": {"lattice_angstrom": [[9.227, 0.0, 0.0], [-4.614, 7.991, 0.0], [3.1, -0.225, 35.516]], "species": ["Sc", "Sc", "Sc", "Sc", "Pt", "Pt", "Pt", "Pt", "Sc", "Sc", "Sc", "Si", "Sc", "Sc", "Sc", "C", "C", "C", "C", "C", "C", "C", "C", "C", "Si", "Si", "Si", "Si", "Si", "Si", "Si", "Si", "Si", "C", "C", "C", "C", "C", "C", "C", "C", "C", "Si", "Si", "Si", "Si", "Si", "Si", "Si", "Si", "Si", "C", "C", "C", "C", "C", "C", "C", "C", "C", "Si", "Si", "Si", "Si", "Si", "Si", "Si", "Si", "Si", "C", "C", "C", "C", "C", "C", "C", "C", "C", "Si", "Si", "Si", "Si", "Si", "Si", "Si", "Si", "Si", "C", "C", "C", "C", "C", "C", "C", "C", "C", "Si", "Si", "Si", "Si", "Si", "Si", "Si", "Si", "Si", "C", "C", "C", "C", "C", "C", "C", "C", "C", "Si", "Si", "Si", "Si", "Si", "Si", "Si", "Si", "Si", "C", "C", "C", "C", "C", "C", "C", "C", "C", "Si", "Si", "Si", "Si", "Si", "Si", "Si", "Si", "Si", "C", "C", "C", "C", "C", "C", "C", "C", "C", "Si", "Si", "Si", "Si", "Si", "Si", "Si", "Si", "Si", "C", "C", "C", "C", "C", "C", "C", "C", "C", "Si", "Si", "Si", "Si", "Si", "Si", "Si", "Si", "Si", "Pt", "C", "Pt", "Sc", "Sc", "Pt", "Sc", "Sc", "Sc", "Sc", "Sc", "Sc", "Pt", "Pt", "Pt", "Pt", "Sc", "Sc", "Sc", "Sc", "Sc", "Sc", "Sc", "Sc", "Pt", "Pt", "Pt", "Pt", "Sc", "Sc", "Sc", "Sc"], "cartesian_positions_angstrom": [[-0.015, 2.969, -15.37], [4.617, 2.925, -15.124], [-0.013, 5.958, -14.621], [4.603, 6.145, -14.507], [-0.022, 0.876, -13.947], [4.602, 0.5, -13.981], [-2.344, 4.371, -13.936], [2.329, 4.372, -13.934], [2.622, 1.622, -12.433], [6.611, 1.616, -12.437], [4.617, 4.448, -12.135], [4.617, 7.481, -12.122], [-1.874, 6.32, -12.077], [1.872, 6.318, -12.081], [-0.001, 3.483, -12.082], [-0.003, 5.33, -10.567], [-1.526, 2.634, -10.487], [1.522, 2.634, -10.486], [4.61, 2.702, -10.464], [3.026, 0.019, -10.456], [6.197, 0.018, -10.456], [6.118, 5.336, -10.371], [3.103, 5.336, -10.371], [4.612, 7.96, -10.303], [-0.002, 7.15, -9.872], [-1.574, 4.409, -9.817], [1.57, 4.41, -9.817], [6.147, 1.787, -9.776], [3.076, 1.788, -9.773], [-0.002, 1.75, -9.786], [-3.083, 7.11, -9.699], [3.08, 7.11, -9.701], [4.61, 4.457, -9.632], [-0.002, 7.097, -7.938], [-1.528, 4.433, -7.907], [1.527, 4.434, -7.906], [6.154, 1.78, -7.884], [3.072, 1.779, -7.882], [-0.002, 1.771, -7.887], [-3.071, 7.101, -7.831], [3.07, 7.1, -7.832], [4.612, 4.44, -7.796], [4.614, 0.879, -7.264], [-1.524, 6.208, -7.257], [-0.0, 3.545, -7.259], [1.523, 6.209, -7.257], [1.536, 0.891, -7.234], [7.689, 0.89, -7.235], [6.167, 3.548, -7.23], [3.058, 3.547, -7.23], [4.613, 6.226, -7.198], [1.532, 6.212, -5.36], [4.614, 0.884, -5.365], [3.07, 3.55, -5.345], [4.614, 6.218, -5.325], [7.69, 0.891, -5.347], [6.158, 3.55, -5.345], [-1.531, 6.212, -5.36], [1.538, 0.891, -5.347], [0.0, 3.55, -5.361], [3.07, 7.104, -4.721], [6.151, 1.773, -4.723], [4.614, 4.437, -4.719], [-3.069, 7.103, -4.721], [0.0, 1.777, -4.722], [-1.533, 4.439, -4.723], [0.0, 7.101, -4.726], [3.077, 1.773, -4.723], [1.533, 4.439, -4.723], [3.076, 7.103, -2.836], [6.152, 1.776, -2.836], [4.614, 4.44, -2.836], [-3.076, 7.103, -2.836], [0.0, 1.776, -2.836], [-1.538, 4.44, -2.836], [0.0, 7.103, -2.836], [3.076, 1.776, -2.836], [1.538, 4.44, -2.836], [0.0, 0.0, -2.205], [7.69, 2.664, -2.205], [6.152, 5.327, -2.205], [-1.538, 7.991, -2.205], [1.538, 2.664, -2.205], [0.0, 5.327, -2.205], [1.538, 7.991, -2.205], [4.614, 2.664, -2.205], [3.076, 5.327, -2.205], [0.0, 0.0, -0.312], [7.69, 2.664, -0.312], [6.152, 5.327, -0.312], [-1.538, 7.991, -0.312], [1.538, 2.664, -0.312], [0.0, 5.327, -0.312], [1.538, 7.991, -0.312], [4.614, 2.664, -0.312], [3.076, 5.327, -0.312], [3.076, 7.103, 0.312], [6.152, 1.776, 0.312], [4.614, 4.44, 0.312], [-3.076, 7.103, 0.312], [0.0, 1.776, 0.312], [-1.538, 4.44, 0.312], [0.0, 7.103, 0.312], [3.076, 1.776, 0.312], [1.538, 4.44, 0.312], [3.076, 7.103, 2.199], [6.152, 1.776, 2.199], [4.614, 4.44, 2.199], [-3.076, 7.103, 2.199], [0.0, 1.776, 2.199], [-1.538, 4.44, 2.199], [0.0, 7.103, 2.199], [3.076, 1.776, 2.199], [1.538, 4.44, 2.199], [1.538, 6.215, 2.83], [4.614, 0.888, 2.83], [3.076, 3.552, 2.83], [4.614, 6.215, 2.83], [7.69, 0.888, 2.83], [6.152, 3.552, 2.83], [-1.538, 6.215, 2.83], [1.538, 0.888, 2.83], [0.0, 3.552, 2.83], [1.543, 6.219, 4.732], [4.617, 0.883, 4.729], [3.075, 3.555, 4.72], [4.611, 6.225, 4.725], [7.695, 0.897, 4.724], [6.156, 3.55, 4.728], [-1.538, 6.216, 4.744], [1.533, 0.885, 4.729], [-0.005, 3.551, 4.734], [3.078, 7.124, 5.349], [6.157, 1.77, 5.347], [4.62, 4.446, 5.323], [-3.084, 7.102, 5.359], [0.001, 1.776, 5.362], [-1.54, 4.439, 5.366], [0.008, 7.097, 5.359], [3.073, 1.776, 5.326], [1.53, 4.438, 5.34], [3.075, 1.772, 7.2], [4.622, 4.45, 7.202], [1.527, 4.436, 7.231], [6.157, 1.766, 7.241], [3.08, 7.145, 7.252], [0.013, 7.087, 7.266], [0.006, 1.778, 7.272], [-3.087, 7.1, 7.269], [-1.543, 4.432, 7.28], [3.075, 5.35, 7.763], [4.611, 2.666, 7.793], [-1.532, 7.992, 7.828], [1.558, 2.659, 7.863], [6.144, 5.322, 7.893], [-0.005, 5.31, 7.906], [7.685, 2.648, 7.905], [6.143, 0.008, 7.915], [0.01, 0.019, 7.931], [3.065, 5.389, 9.587], [4.603, 2.678, 9.648], [-1.524, 7.994, 9.685], [1.584, 2.663, 9.776], [7.675, 2.626, 9.806], [6.125, 5.317, 9.844], [-0.015, 5.287, 9.866], [6.116, 0.019, 9.893], [0.028, 0.045, 9.914], [4.505, 4.432, 10.284], [1.63, 4.454, 10.305], [3.149, 1.749, 10.378], [3.077, 7.105, 10.402], [-2.997, 7.119, 10.445], [-0.078, 7.09, 10.467], [-1.583, 4.358, 10.481], [6.079, 1.844, 10.463], [0.035, 1.87, 10.532], [3.046, 5.463, 12.151], [0.17, 2.166, 12.376], [-1.59, 7.323, 12.509], [0.109, 4.982, 12.547], [5.902, 5.049, 12.591], [5.104, 2.254, 12.636], [0.222, 0.054, 12.918], [2.24, 2.739, 12.903], [1.269, 7.803, 13.04], [7.644, 2.696, 13.52], [3.099, 5.698, 14.613], [-1.553, 6.282, 14.889], [3.055, 0.95, 14.865], [7.688, 0.406, 15.225], [0.63, 4.569, 15.218], [5.522, 4.57, 15.273], [0.723, 1.893, 15.683], [5.396, 1.891, 15.586], [5.211, 6.774, 16.737], [0.957, 6.766, 16.719], [3.066, 3.706, 16.876], [-1.527, 3.834, 16.827], [3.082, 0.654, 17.619], [7.68, 0.738, 17.931], [-1.527, 6.068, 18.265], [3.083, 5.988, 18.3], [0.806, 2.062, 18.347], [5.331, 2.072, 18.307], [0.718, 4.658, 18.977], [5.454, 4.65, 18.978], [-3.782, 8.003, 20.05], [0.719, 8.03, 20.05]]}, "structure_relaxed_in_r2scan": {"lattice_angstrom": [[9.227, 0.0, 0.0], [-4.614, 7.991, 0.0], [3.092, -0.167, 35.52]], "species": ["Sc", "Sc", "Sc", "Sc", "Pt", "Pt", "Pt", "Pt", "Sc", "Sc", "Sc", "Si", "Sc", "Sc", "Sc", "C", "C", "C", "C", "C", "C", "C", "C", "C", "Si", "Si", "Si", "Si", "Si", "Si", "Si", "Si", "Si", "C", "C", "C", "C", "C", "C", "C", "C", "C", "Si", "Si", "Si", "Si", "Si", "Si", "Si", "Si", "Si", "C", "C", "C", "C", "C", "C", "C", "C", "C", "Si", "Si", "Si", "Si", "Si", "Si", "Si", "Si", "Si", "C", "C", "C", "C", "C", "C", "C", "C", "C", "Si", "Si", "Si", "Si", "Si", "Si", "Si", "Si", "Si", "C", "C", "C", "C", "C", "C", "C", "C", "C", "Si", "Si", "Si", "Si", "Si", "Si", "Si", "Si", "Si", "C", "C", "C", "C", "C", "C", "C", "C", "C", "Si", "Si", "Si", "Si", "Si", "Si", "Si", "Si", "Si", "C", "C", "C", "C", "C", "C", "C", "C", "C", "Si", "Si", "Si", "Si", "Si", "Si", "Si", "Si", "Si", "C", "C", "C", "C", "C", "C", "C", "C", "C", "Si", "Si", "Si", "Si", "Si", "Si", "Si", "Si", "Si", "C", "C", "C", "C", "C", "C", "C", "C", "C", "Si", "Si", "Si", "Si", "Si", "Si", "Si", "Si", "Si", "Pt", "C", "Pt", "Sc", "Sc", "Pt", "Sc", "Sc", "Sc", "Sc", "Sc", "Sc", "Pt", "Pt", "Pt", "Pt", "Sc", "Sc", "Sc", "Sc", "Sc", "Sc", "Sc", "Sc", "Pt", "Pt", "Pt", "Pt", "Sc", "Sc", "Sc", "Sc"], "cartesian_positions_angstrom": [[0.013, 2.97, -15.39], [4.624, 2.918, -15.125], [0.014, 5.927, -14.626], [4.624, 6.195, -14.556], [0.027, 0.822, -14.053], [4.615, 0.458, -13.969], [-2.305, 4.269, -13.89], [2.323, 4.287, -13.902], [2.734, 1.669, -12.429], [6.483, 1.68, -12.422], [4.601, 4.472, -12.191], [4.59, 7.584, -12.126], [-1.886, 6.316, -12.102], [1.873, 6.323, -12.096], [0.001, 3.464, -12.063], [-0.002, 5.333, -10.561], [-1.528, 2.643, -10.472], [1.523, 2.642, -10.472], [4.612, 2.696, -10.463], [3.027, 0.02, -10.459], [6.192, 0.02, -10.454], [6.125, 5.343, -10.38], [3.097, 5.342, -10.379], [4.61, 7.967, -10.296], [-0.004, 7.152, -9.872], [-1.571, 4.42, -9.818], [1.568, 4.418, -9.818], [6.149, 1.785, -9.766], [3.074, 1.785, -9.769], [-0.003, 1.753, -9.777], [-3.083, 7.118, -9.707], [3.078, 7.117, -9.705], [4.613, 4.456, -9.662], [-0.002, 7.101, -7.932], [-1.53, 4.438, -7.904], [1.526, 4.438, -7.904], [6.151, 1.781, -7.878], [3.073, 1.781, -7.88], [-0.002, 1.773, -7.876], [-3.072, 7.103, -7.834], [3.069, 7.103, -7.833], [4.612, 4.44, -7.817], [4.612, 0.881, -7.262], [-1.526, 6.213, -7.258], [-0.002, 3.549, -7.258], [1.523, 6.213, -7.257], [1.537, 0.892, -7.236], [7.688, 0.892, -7.235], [6.164, 3.551, -7.237], [3.061, 3.551, -7.238], [4.612, 6.223, -7.211], [1.532, 6.212, -5.356], [4.614, 0.884, -5.36], [3.07, 3.552, -5.347], [4.614, 6.217, -5.33], [7.689, 0.89, -5.344], [6.157, 3.552, -5.346], [-1.533, 6.212, -5.356], [1.538, 0.89, -5.344], [-0.0, 3.551, -5.356], [3.07, 7.103, -4.724], [6.151, 1.775, -4.725], [4.613, 4.439, -4.723], [-3.071, 7.103, -4.724], [-0.001, 1.778, -4.723], [-1.533, 4.44, -4.725], [-0.001, 7.101, -4.727], [3.076, 1.775, -4.725], [1.532, 4.44, -4.725], [3.076, 7.103, -2.836], [6.152, 1.776, -2.836], [4.614, 4.44, -2.836], [-3.076, 7.103, -2.836], [0.0, 1.776, -2.836], [-1.538, 4.44, -2.836], [0.0, 7.103, -2.836], [3.076, 1.776, -2.836], [1.538, 4.44, -2.836], [0.0, 0.0, -2.205], [7.69, 2.664, -2.205], [6.152, 5.327, -2.205], [-1.538, 7.991, -2.205], [1.538, 2.664, -2.205], [0.0, 5.327, -2.205], [1.538, 7.991, -2.205], [4.614, 2.664, -2.205], [3.076, 5.327, -2.205], [0.0, 0.0, -0.312], [7.69, 2.664, -0.312], [6.152, 5.327, -0.312], [-1.538, 7.991, -0.312], [1.538, 2.664, -0.312], [0.0, 5.327, -0.312], [1.538, 7.991, -0.312], [4.614, 2.664, -0.312], [3.076, 5.327, -0.312], [3.076, 7.103, 0.312], [6.152, 1.776, 0.312], [4.614, 4.44, 0.312], [-3.076, 7.103, 0.312], [0.0, 1.776, 0.312], [-1.538, 4.44, 0.312], [0.0, 7.103, 0.312], [3.076, 1.776, 0.312], [1.538, 4.44, 0.312], [3.076, 7.103, 2.199], [6.152, 1.776, 2.199], [4.614, 4.44, 2.199], [-3.076, 7.103, 2.199], [0.0, 1.776, 2.199], [-1.538, 4.44, 2.199], [0.0, 7.103, 2.199], [3.076, 1.776, 2.199], [1.538, 4.44, 2.199], [1.538, 6.215, 2.83], [4.614, 0.888, 2.83], [3.076, 3.552, 2.83], [4.614, 6.215, 2.83], [7.69, 0.888, 2.83], [6.152, 3.552, 2.83], [-1.538, 6.215, 2.83], [1.538, 0.888, 2.83], [0.0, 3.552, 2.83], [1.543, 6.213, 4.728], [4.616, 0.879, 4.726], [3.074, 3.55, 4.719], [4.61, 6.216, 4.724], [7.693, 0.891, 4.722], [6.156, 3.546, 4.725], [-1.54, 6.211, 4.74], [1.533, 0.88, 4.727], [-0.006, 3.546, 4.731], [3.078, 7.117, 5.35], [6.155, 1.767, 5.348], [4.62, 4.438, 5.328], [-3.085, 7.096, 5.36], [0.0, 1.77, 5.361], [-1.541, 4.434, 5.366], [0.007, 7.092, 5.356], [3.072, 1.771, 5.328], [1.53, 4.433, 5.34], [3.072, 1.764, 7.197], [4.62, 4.437, 7.206], [1.526, 4.429, 7.227], [6.154, 1.763, 7.236], [3.078, 7.129, 7.248], [0.009, 7.08, 7.256], [0.002, 1.769, 7.264], [-3.089, 7.09, 7.266], [-1.545, 4.426, 7.276], [3.075, 5.335, 7.767], [4.605, 2.652, 7.812], [-1.535, 7.984, 7.831], [1.554, 2.649, 7.864], [6.141, 5.312, 7.9], [-0.005, 5.306, 7.903], [7.683, 2.641, 7.906], [6.14, 0.003, 7.907], [0.007, 0.009, 7.927], [3.071, 5.365, 9.602], [4.592, 2.659, 9.668], [-1.528, 7.98, 9.681], [1.57, 2.65, 9.765], [7.675, 2.616, 9.8], [6.124, 5.302, 9.848], [-0.01, 5.282, 9.856], [6.121, 0.011, 9.855], [0.018, 0.031, 9.893], [4.512, 4.404, 10.311], [1.62, 4.431, 10.298], [3.131, 1.725, 10.409], [3.066, 7.099, 10.389], [-3.008, 7.111, 10.452], [-0.064, 7.091, 10.465], [-1.574, 4.353, 10.457], [6.083, 1.824, 10.483], [0.025, 1.854, 10.524], [3.029, 5.432, 12.114], [0.155, 2.121, 12.37], [-1.565, 7.378, 12.505], [0.109, 4.987, 12.54], [5.935, 5.06, 12.563], [5.086, 2.27, 12.664], [0.209, 0.024, 12.935], [2.228, 2.678, 12.939], [1.172, 7.822, 13.214], [7.648, 2.62, 13.56], [3.097, 5.681, 14.582], [-1.534, 6.296, 14.915], [3.087, 0.952, 14.895], [7.675, 0.376, 15.237], [0.638, 4.558, 15.162], [5.563, 4.606, 15.177], [0.748, 1.88, 15.708], [5.378, 1.948, 15.643], [5.237, 6.784, 16.713], [0.951, 6.787, 16.689], [3.038, 3.763, 16.916], [-1.502, 3.848, 16.87], [3.097, 0.708, 17.692], [7.695, 0.784, 17.933], [-1.503, 6.093, 18.234], [3.103, 6.057, 18.284], [0.804, 2.188, 18.335], [5.381, 2.192, 18.317], [0.746, 4.747, 19.037], [5.466, 4.743, 19.019], [-3.814, 8.141, 20.049], [0.778, 8.152, 20.035]]}}], "run_times": ["structure search with the learned potential PET-MAD (209 atoms): 982 s on 16 vCPUs (AMD EPYC).", "r²SCAN relaxation in our DFT code (209 atoms): 259 s on 16 vCPUs (Intel Xeon).", "r²SCAN single point in our DFT code (209 atoms): 1,048 s on 16 vCPUs (AMD EPYC)."]}